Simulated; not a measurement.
{"formula": "NdScO3", "space_group": "Pnma", "property": "the gap in a hybrid made for molecules, with unscreened exchange at long range", "method": {"name": "a long-range corrected hybrid, starting from the crystal as relaxed in r²SCAN", "program": "dft", "settings": {"hybrid": "LC-wPBE"}, "run_in": "LC-ωPBE", "as_run": ["The DFT code calculated the crystal as relaxed in r²SCAN, with no atom moved, in LC-ωPBE, which has no exact exchange at short range and 100% at long range, on PBE."], "in_general": "CAM-B3LYP (Yanai et al., 2004) and LC-ωPBE (Vydrov and Scuseria, 2006) lack a crystal's screening. Spin–orbit coupling and zero-point motion are left out. Allowing for those, in our tests CAM-B3LYP's gaps were 1 to 3 eV too wide in semiconductors and main-group oxides, and LC-ωPBE's 4 to 5, reaching 5 and 7 with partly filled d shells. CAM-B3LYP was within about 1 eV in alkali halides and alkaline-earth fluorides. The DFT code gives the levels and the moments. Our own scripts find the band edges, taking levels between the k-mesh's points from a like hybrid of shorter range.", "caveats": ["The 4f electrons of Nd are held in the core, so these bands lack their levels, some of which may really lie inside a gap.", "Our PAW files hold the 4f electrons of Nd in the core, as those of a trivalent ion, so its 4f moments and levels are left out unless a method treats that shell by name."]}, "notes": ["The DFT code calculated the crystal as relaxed in r²SCAN, with no atom moved, in LC-ωPBE, which has no exact exchange at short range and 100% at long range, on PBE.", "The 4f electrons of Nd are held in the core, so these bands lack their levels, some of which may really lie inside a gap."], "values": {"band_gap_by_LC-ωPBE_in_eV": 11.71}, "structure": {"cell": {"a": 5.8, "b": 8.02, "c": 5.579}, "sites": [["Nd", "4c", 0.0562, 0.25, 0.4844], ["Sc", "4a", 0, 0, 0], ["O", "4c", 0.4602, 0.25, 0.6081], ["O", "8d", 0.2002, 0.5572, 0.6991]], "relaxed_in": "r²SCAN", "starting_structure": "a measured one from the Crystallography Open Database"}, "notes_on_the_results": {"notes": ["Band gap (LC-ωPBE): 11.71 eV, direct, at Γ. r²SCAN's own gap is 4.92 eV, and direct."]}, "run_times": {"this_calculation": ["LC-ωPBE single point (20 atoms, 24 k-points): 32 s on 16 vCPUs (AMD EPYC).", "The DFT code, double-range-separated hybrid single point with band energies (20 atoms, 24 k-points, bands at 6 k-points): 89 s on 16 vCPUs (AMD EPYC).", "Together these used 32 vCPU-minutes."]}}